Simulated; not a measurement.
{"formula": "BaCaPd2In2", "space_group": "P-3m1", "property": "optical response and colour of a metal", "method": {"name": "r²SCAN", "program": "dft", "known_error": "In our tests on 21 metals, its reflectance near 633 nm missed the measured one by 4 percentage points in the median, but by 19 to 28 in copper, TiN and AuAl₂, and in an earlier test by 38 in VN."}, "notes": ["The spectrum is that of independent particles, without local fields or spin–orbit coupling. The free electrons' damping isn't calculated, but taken as 0.1 eV. The transitions between bands are smeared by 0.1 eV, and their lifetimes, which would smooth peaks and dips, are left out.", "A reflectance is a flat surface's at normal incidence, and the colour is that of its mirror reflection in daylight. They and ε are means over polarisations. The film is free-standing and has that mean ε, and the sunlight is AM1.5G. The sphere is far smaller than the wavelength, and a value for a range is a mean over photon energy.", "The lowest plasmon is taken as the first energy at which ε₁ rises through zero with an ε₂ under 2, or under 5 if that zero is sharp. The strongest peak of energy loss can lie far higher. Over 8 eV ε₁ often grazes zero, so the plasmon can be many eV wide, and another zero could have counted. Its energy hasn't been tested against measurement."], "values": {"unscreened_plasma_energy_of_free_electrons_eV": 4.18, "least_unscreened_plasma_energy_over_polarisations_eV": 2.66, "polarisation_of_plasmon_and_onset": "across c", "lowest_plasmon_eV": 9.8, "interband_onset_eV": null, "reflectance_percent": {"450 nm": 46, "550 nm": 58, "633 nm": 65, "650 nm": 66}, "permittivity_at_633_nm": {"ε1": -5.9, "ε2": 12}, "interband_ε2": {"0.5 eV": 46, "0.75 eV": 36, "1 eV": 26, "1.25 eV": 17, "1.5 eV": 18, "2 eV": 11, "3 eV": 6.3, "5 eV": 3.6}, "plasmonic_quality_−ε1/ε2_at_633_nm": 0.5, "colour_CIELAB": {"L*": 81, "a*": 1, "b*": 12, "C*": 12}, "sunlight_absorbed_by_an_opaque_piece_percent": 39, "daylight_through_a_10_nm_film_percent": 38, "width_of_hyperbolic_range_eV": 0.0, "absorption_of_a_small_sphere_in_water_um2_per_um3": {"400 to 700 nm": 32, "700 to 1350 nm": 5.4}, "mean_interband_ε2_from_800_to_2500_nm": 27}, "structure": {"cell": {"a": 4.822, "c": 7.906}, "sites": [["Ba", "1a", 0, 0, 0], ["Ca", "1b", 0, 0, 0.5], ["Pd", "2d", "1/3", "2/3", 0.3213], ["In", "2d", "1/3", "2/3", 0.6913]], "relaxed_in": "r²SCAN", "starting_structure": "a calculated one from the Alexandria database"}, "ground_state": {"method": "r²SCAN", "program": "dft", "energy_above_hull_meV_per_atom": 49, "magnetic_order": "none"}, "notes_on_the_results": {"notes": ["The free electrons' plasma energy is 4.18 eV (4.8 across c and 2.7 along c). The plasmon is given for light polarised across c, where the crystal conducts best. That polarisation's ε₁ first rises through zero at 3.71 eV, but with an ε₂ of 4.8 that is too damped to count as a plasmon. With such a loss a zero counts only if its width is under a fifth of its energy, and this one's width is 1.86 eV. The lowest zero that is sharp, or has little loss, is the plasmon at 9.80 eV.", "Up to 8 eV, the mean ε₂ of the transitions between bands has local peaks of 6.6 at 4.1 eV and 3.9 at 6.2 eV. For light polarised across c, the ε₂ of the transitions between bands is already over 1 at 0.3 eV, the lowest energy that is looked at, so no onset is given. A clear window, in which it stays under 1 just above the plasmon, is looked for only where the plasmon lies under 5 eV.", "At 633 nm, by axis, ε is −9.7 + 7.2i across c and 1.7 + 21i along c. Depending on the polarisation, it reflects 71% across c and 53% along c, a contrast of 18 points.", "Between 0.5 and 5 eV, a small sphere of it in water absorbs with its most prominent peak at 4.76 eV, where its cross-section for each volume is 101 μm² per μm³ and ε is −1.7 + 3.8i for the polarisation that absorbs most. The sphere's plasmon needs ε₁ near −3.5 and a small ε₂.", "From 1.09 eV to 2.04 eV, ε₁ is negative for one polarisation and positive for another, and that is the widest of several such stretches. But to count as hyperbolic it has to be larger in size than ε₂ in both, and no such range is 0.05 eV wide. Within that stretch it comes nearest at 1.36 eV, where ε is −15 + 19i across c and 8.9 + 15i along c."]}, "run_times": {"this_property": ["r²SCAN single point with independent-particle optics (6 atoms, 450 k-points, 107 bands, k·p interpolation between the k-points): 69 s on 4 vCPUs (Intel Xeon)."]}}